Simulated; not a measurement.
{"title": "A matched pair for the selective deposition of Ru: Ru(acac)₃, with no inhibitor, on Ru(0001) and on TiO₂", "precursor": "Ru(acac)₃ [tris(acetylacetonato)ruthenium]", "co-reactant": "H₂ [hydrogen]", "series": ["Selective deposition: each precursor, with no inhibitor, on two surfaces. The first is bare Ru(0001), and the second is amorphous TiO₂ with 4.1 OH per nm²", "Selective deposition: Ru(acac)₃ [tris(acetylacetonato)ruthenium], with no inhibitor, on two surfaces. The first is bare Ru(0001), and the second is each member in turn"], "method": "Plane-wave PAW DFT, on periodic slabs. Learned potentials quenched any glass and proposed the poses and paths, and r²SCAN+rVV10 refined the lowest, so it gives the structures, bond lengths and charges. The other functionals' energies are single points on those structures, with hybrids only where the slab has a gap. A lower pose or path may exist, and only a few sorts of first reaction were searched.", "known_errors": "Such calculations failed our test of whether they predict a measured selectivity. A kinetic rule, which we fixed beforehand, turned their energies into a call of growth on one surface, on the other, or with no selectivity. It was right for 22 of 50 published cases (44%), where always saying “no selectivity” is right for 25. Of the 25 selective cases it got 6 and had 3 backwards, and it called 9 of the other 25 selective. Where all the functionals agreed it was right for 19 of 38. On 24 further cases it got 11, as does that same guess. This tests the slabs, the energies and that rule together, and says nothing of any one energy's accuracy. The simpler comparisons of rates that are given here weren't tested themselves, and neither they nor the methods' agreement should be read as a forecast of whether or where a film grows. Each surface is one small, ideal patch, which is taken to stay as it is. A rate is that of the most reactive site that was found, however scarce, so a face with few such sites can seem as reactive as one with many. Steps, grain boundaries, dirt, later reactions, the precursor's decomposition in the gas and the growth of nuclei are left out, so a ratio of first steps' rates isn't a film's selectivity. This method's transition states missed our check against measurements: r²SCAN+rVV10 put 18 of 19, mostly of small molecules on silicon and metals, lower against the gas than experiments do, and was off by 0.38 eV on average (76% of their mean size, or 3.7 decades in a rate at 250 °C), and rev-vdW-DF2 by 0.30 eV (59%). A second check judged r²SCAN+rVV10's mean errors by pass marks that we fixed beforehand. Its measurements are mostly of small molecules, and its desorptions mostly of weakly bound ones, near 200 K. The 55 free-energy barriers to desorption from metals were 22% off, mostly too high, which passes, but is no better than guessing one value for all (rev-vdW-DF2 was 30% off, mostly too low, and misses). Without Au and Ag r²SCAN+rVV10's error is 32%, which would miss. The 31 on bare oxides and graphite were 18% off, which passes (rev-vdW-DF2 was 29% off, and misses). The 20 prefactors of desorption were 1.5 decades off, mostly too high, which only just passes, but is no better than guessing one value for all. The 16 free-energy barriers to a first reaction on metals were 26% off, mostly too low, which misses (rev-vdW-DF2 was 26% off, mostly too low, and misses). The 14 free-energy barriers to a layer's decomposition on metals were 51% off, mostly too high, which misses, and is no better than guessing one value for all (rev-vdW-DF2 was 50% off, and misses). The worst was four times too high, in a perfect layer that left its fragments no free site, and 3 more layers gave no value. The 10 chances that a precursor reacts at a collision were 4.2 decades off, too high in 8, which misses, and is no better than guessing one value for all (rev-vdW-DF2 was 4.0 decades off, too high in 8, and misses). About half of those references are our estimates from the dose that saturates a face, whereas the calculation is for its best site. The 12 chances that H₂ or CH₄ reacts at a collision with a metal were 1.6 decades off, too high in 12, which passes (rev-vdW-DF2 was 1.0 decades off, too high in 10, and passes). The 43 full layers' densities were 27% off, which misses. On metals the outcome was right for 42 of 43 molecules that react on heating, and 18 of 27 that leave whole, which misses. Another 5 of its slowest cases hadn't ended. No rate was checked for a precursor of Mo, Ru or Hf, on a native oxide, or for any precursor on a layer.", "definitions": "Energies are electronic ones, in eV, with no zero-point term. A binding energy, a top and a reaction energy count from the surface and the molecule apart, and are negative where they lie lower. A reaction's top is its highest saddle, or what stands in for one, and its products may lie higher still. Its barrier is that top above the whole molecule's bound state, as it's given. No barrier was searched between that state and the gas or a path's start, so the desorption barrier is taken as the binding's size. A reaction's values are those of the site where its path was followed, and its product may lie lower at another. A table of the fastest reaction's rates takes each method's own fastest at each temperature. A star marks what is bound to the surface, and ·H a molecule or ligand that has taken up a hydrogen.", "rates": {"about": "Rates are by transition-state theory, from each named method's energies on r²SCAN+rVV10's structures, with a value for each temperature. The spread is the range of the methods' logarithms. rev-vdW-DF2 and optB88-vdW are close kin, so their agreement shows little. Gases are ideal, with their translation, rigid rotation, symmetry number and spin. Calculated vibrations are r²SCAN+rVV10's harmonic ones, of the whole molecule and of the surface's light atoms that it engages. A small imaginary one counts as real, and any under 50 cm⁻¹ is raised to that. Estimated vibrations come from a rule of ours, which turns a gas's rigid motions into soft vibrations and is fitted to calculated ones, so their prefactors are only typical ones. On 919 calculated states, most of them outside that fit, it misses the free energy's thermal part by 12% on average (about 13-fold in a rate at 280 °C), and by far more with bulky ligands, so it's shifted to match a like calculated state where there is one. Every site is taken to cover 0.2 nm², to match the calculated one, to ignore its neighbours and to trap each molecule that strikes it while it's empty. Desorption follows from that by detailed balance. “At once” marks a constant over kT/h, about 10¹³ s⁻¹, where this theory fails and no spread is given. A reaction's rate is how fast an unreacted site is converted for good, if that were its only reaction. A product can fall back until its by-product leaves, or until a further step uses it up, which is assumed to take a second. Only the time that a site spends unreacted is counted, so a rate can exceed that step's. An H atom that splits off an arriving molecule on a metal is assumed not to return. The rate includes the wait for a molecule, so it can't exceed the collisions, and methods that all reach that limit may still differ on the barrier. Tunnelling, other conformers and a weakly bound molecule's free gliding are left out, so the spread isn't the whole error. These are single steps on an ideal face, and not rates of growth.", "celsius": [150, 250, 350], "pressures_Pa": {"co-reactant": 100}}, "surfaces": {"Ru(0001)": {"is": "bare Ru(0001)", "work_function_eV": {"r²SCAN+rVV10": 5.14}}, "TiO₂": {"is": "amorphous TiO₂ with 4.1 OH per nm²", "note": "This is one patch of 1.5 nm² of one glass, whose sites differ from each other and from other patches'. It has a hollow about 5 Å deep. In r²SCAN+rVV10 its three water molecules gain 1.35, 1.05 and 0.44 eV in turn, so the last is too weakly bound to stay even in moist air, and the second would probably desorb in a hot, dry reactor.", "slab's_band_edges_from_the_vacuum_eV": {"r²SCAN+rVV10": {"highest_filled": -7.82, "lowest_empty": -4.6}, "HSE06-D3(BJ)": {"highest_filled": -8.55, "lowest_empty": -4.15}}}}, "precursor_on_the_clean_surfaces": {"Ru(0001)": {"cell": "1.57 nm², 100 atoms before the gas, 3×3 k-points and 540 eV", "doubts": ["Some of these results are doubtful; see the notes after them."], "whole_molecule": {"held_by": "3 bonds between its Ru and the face's Ru, 5 bonds between its O and the face's Ru and 4 bonds between its C and the face's Ru", "shortest_distances_Å": {"its Ru to the face's Ru": 2.56, "its O to the face's Ru": 2.08, "its C to the face's Ru": 2.2}, "its_most_stretched_bond": "Ru–O, by 118%", "bader_charge_of_the_bound_molecule_e": -1.38, "binding_energy_eV": {"r²SCAN+rVV10": -4.89, "rev-vdW-DF2": -4.02, "optB88-vdW": -3.92, "spread": "0.97 eV (20%)"}, "vibrations": "calculated", "desorption": {"log10_prefactor_per_second_at_250_C": 22.9, "log10_rate_constant_per_second": {"r²SCAN+rVV10": [-36.3, -24.9, -17.3], "rev-vdW-DF2": [-26.0, -16.6, -10.3], "optB88-vdW": [-24.7, -15.5, -9.4], "spread": [11.6, 9.4, 7.9]}}}, "fastest_reaction_by_r²SCAN+rVV10_at_250_C": {"equation": "Ru(acac)₃ → C₁₅H₂₀O₆Ru* + H*, by C–H scission", "doubts": ["Some of these results are doubtful; see the notes after them."], "sort": "scission of one of its C–H bonds", "lengths_at_its_top_Å": {"C–H, parting": 1.4}, "bader_charge_of_the_gas's_atoms_at_its_end_e": -1.54, "vibrations": "calculated", "log10_prefactor_per_second_at_250_C": 12.4, "notes_on_the_results": {"doubts": ["By r²SCAN+rVV10 at 250 °C its H could return within a second, so its rate holds only if that H is carried off.", "Its reaction energy is that of a lower form of the product, to which no way was calculated."]}}, "other_reactions": [{"equation": "Ru(acac)₃ → Ru(acac)₂* + acac*", "doubts": ["Some of these results are doubtful; see the notes after them."], "notes_on_the_results": {"doubts": ["At 250 °C its product mostly falls back.", "Its saddle is that of one stage of the reaction, and wasn't joined to the reactants and the product, so a higher one may lie on the way.", "On its path the molecule comes near its periodic image, so the values include that contact."]}}], "notes_on_the_results": {"doubts": ["The bound molecule comes within 2.9 Å of its periodic image, so its energy includes that contact.", "The bound molecule has a bond far longer than in the gas (Ru–O, by 118%), so it's only loosely called whole. Its binding, and the barriers that count from it, are those of a molecule that has already opened or partly come apart."]}}, "TiO₂": {"cell": "1.46 nm², 117 atoms before the gas, 1×1 k-points and 540 eV", "doubts": ["Some of these results are doubtful; see the notes after them."], "whole_molecule": {"held_by": "1 hydrogen bond between its O and the face's H", "bader_charge_of_the_bound_molecule_e": 0.07, "binding_energy_eV": {"r²SCAN+rVV10": -1.51, "rev-vdW-DF2": -1.23, "optB88-vdW": -1.68}, "vibrations": "calculated", "desorption": {"log10_prefactor_per_second_at_250_C": 20.5, "log10_rate_constant_per_second": {"r²SCAN+rVV10": [3.7, 6.9, 9.1], "rev-vdW-DF2": [7.1, 9.6, 11.4], "optB88-vdW": [7.7], "HSE06-D3(BJ)": [1.5, 5.1, 7.6]}}}, "fastest_reaction_by_r²SCAN+rVV10_at_250_C": {"equation": "O–H* + Ru(acac)₃ → O–Ru(acac)₂* + Hacac", "doubts": ["Its rate, and any one energy for its whole equation, let the by-product leave as the product takes its settled form, which has more bonds to the face. No barrier to that was searched for, so the rate is an upper limit.", "Some of these results are doubtful; see the notes after them."], "sort": "exchange of its acac with the face's O–H", "lengths_at_its_top_Å": {"O–H, parting": 0.97, "H–O, forming": 1.79, "Ru–O, forming": 2.59}, "reaction_energy_with_the_by_product_in_the_gas_eV": {"r²SCAN+rVV10": -0.48, "optB88-vdW": -0.56, "HSE06-D3(BJ)": -0.73}, "vibrations": "calculated", "log10_prefactor_per_second_at_250_C": 12.3, "notes_on_the_results": {"doubts": ["One of its bonds parts where no saddle was located, so its saddle is that of another stage."]}}, "other_reactions": [{"equation": "Ru(acac)₃ → Ru(acac)₂* + acac*", "notes_on_the_results": {"doubts": ["At 250 °C its product mostly falls back."]}}], "notes_on_the_results": {"doubts": ["The lowest pose, at -1.76 eV in r²SCAN+rVV10, has one of the molecule's own bonds open. It isn't taken as the bound molecule, as a reaction's path opens such a bond on its way. That can be easy, and a molecule that settles in that pose is held more firmly, and may face higher barriers, than is given.", "D3's coefficients for Ru switch near these structures, by a step of about 0.11 eV for each such atom, so HSE06-D3(BJ)'s values are less sure."]}}}, "co_reactant_on_the_clean_surface": {"Ru(0001)": {"cell": "1.01 nm², 64 atoms before the gas, 3×3 k-points and 510 eV", "doubts": ["Some of these results are doubtful; see the notes after them."], "whole_molecule": {"held_by": "2 bonds between its H and the face's Ru", "its_most_stretched_bond": "H–H, by 28%", "bader_charge_of_the_bound_molecule_e": -0.07, "binding_energy_eV": {"r²SCAN+rVV10": -0.68, "rev-vdW-DF2": -0.51, "optB88-vdW": -0.43, "spread": "0.25 eV (37%)"}, "vibrations": "calculated", "desorption": {"log10_prefactor_per_second_at_250_C": 14.7, "log10_rate_constant_per_second": {"r²SCAN+rVV10": [7.1, 8.5, 9.5], "rev-vdW-DF2": [9.1, 10.2, 10.9], "optB88-vdW": [10.1, 11.0, 11.6], "spread": [3.0, 2.5]}}}, "fastest_reaction_by_r²SCAN+rVV10_at_250_C": {"equation": "H₂ → H* + H*", "doubts": ["Some of these results are doubtful; see the notes after them."], "sort": "scission of its H–H bond", "lengths_at_its_top_Å": {"H–H, parting": 1.17}, "bader_charge_of_the_gas's_atoms_at_its_end_e": -0.56, "barrier_eV": {"r²SCAN+rVV10": 0.02, "rev-vdW-DF2": 0.03, "optB88-vdW": 0.04, "spread": "0.02 eV"}, "top_eV": {"r²SCAN+rVV10": -0.66, "rev-vdW-DF2": -0.48, "optB88-vdW": -0.38, "spread": "0.28 eV (42%)"}, "reaction_energy_eV": {"r²SCAN+rVV10": -1.38, "rev-vdW-DF2": -1.17, "optB88-vdW": -1.04, "spread": "0.34 eV (25%)"}, "vibrations": "calculated", "notes_on_the_results": {"doubts": ["By r²SCAN+rVV10 at 250 °C its H could return within a second, so its rate holds only if that H is carried off."]}}, "log10_rate_of_the_fastest_reaction_per_site_per_second": {"r²SCAN+rVV10": [6.3, 6.2, 6.2], "rev-vdW-DF2": [6.3, 6.2, 6.2], "optB88-vdW": [6.3, 6.2, 6.2], "spread": [0.0, 0.0, 0.0]}, "notes_on_the_results": {"doubts": ["The bound molecule has a bond far longer than in the gas (H–H, by 28%), so it's only loosely called whole."]}}}, "co_reactant_on_what_the_precursor_leaves_at_250_C": {"TiO₂": {"the_fragment": "It's the product of O–H* + Ru(acac)₃ → O–Ru(acac)₂* + Hacac. The fragment is taken as given. By r²SCAN+rVV10 at 250 °C and 10 Pa it forms at 10^-1.7 s⁻¹ for each site. That first reaction has doubts of its own. An atom that is called the face's may be the fragment's.", "cell": "1.46 nm², 145 atoms before the gas, 1×1 k-points and 540 eV", "whole_molecule": {"held_by": "no bond or hydrogen bond, going by distances", "shortest_distances_Å": {"its H to the face's Ti": 2.6}, "bader_charge_of_the_bound_molecule_e": 0.01, "binding_energy_eV": {"r²SCAN+rVV10": -0.14, "rev-vdW-DF2": -0.1, "optB88-vdW": -0.13, "HSE06-D3(BJ)": -0.14, "spread": "0.04 eV (29%)"}, "vibrations": "calculated", "desorption": {"log10_rate_constant_per_second": {"r²SCAN+rVV10": ["at once", "at once", "at once"], "rev-vdW-DF2": ["at once", "at once", "at once"], "optB88-vdW": ["at once", "at once", "at once"], "HSE06-D3(BJ)": ["at once", "at once", "at once"]}}}, "fastest_reaction_by_r²SCAN+rVV10_at_250_C": {"equation": "Ru(acac)₂* + H₂ → RuH(acac)* + Hacac", "doubts": ["Some of these results are doubtful; see the notes after them."], "sort": "transfer of its hydrogen to the fragment's acac", "lengths_at_its_top_Å": {"H–H, parting": 0.78, "H–O, forming": 2.2, "Ru–H, forming": 1.95}, "barrier_eV": {"r²SCAN+rVV10": 1.46, "rev-vdW-DF2": 1.51, "optB88-vdW": 1.5, "HSE06-D3(BJ)": 1.44, "spread": "0.07 eV (5%)"}, "top_eV": {"r²SCAN+rVV10": 1.32, "rev-vdW-DF2": 1.42, "optB88-vdW": 1.37, "HSE06-D3(BJ)": 1.3, "spread": "0.12 eV (9%)"}, "reaction_energy_with_the_by_product_in_the_gas_eV": {"r²SCAN+rVV10": 1.34, "rev-vdW-DF2": 1.16, "optB88-vdW": 1.44, "HSE06-D3(BJ)": 1.16, "spread": "0.28 eV (21%)"}, "desorption_barrier_of_the_by_product_eV": {"r²SCAN+rVV10": 0.49, "rev-vdW-DF2": 0.27, "optB88-vdW": 0.54, "HSE06-D3(BJ)": 0.48, "spread": "0.27 eV (55%)"}, "vibrations": "calculated", "log10_prefactor_per_second_at_250_C": 12.4, "notes_on_the_results": {"doubts": ["One of its bonds parts where no saddle was located, so its saddle is that of another stage."]}}, "log10_rate_of_the_fastest_reaction_per_site_per_second": {"r²SCAN+rVV10": [-12.3, -9.1, -7.0], "rev-vdW-DF2": [-13.4, -7.7], "optB88-vdW": [-12.9, -9.6, -7.3], "HSE06-D3(BJ)": [-12.1, -8.9, -6.8]}}}, "comparison": {"about": "These are calculated steps on ideal slabs, and no forecast of whether or where a film grows, even where the methods agree. A rule that we built on such steps called 22 of 50 published cases of selective deposition rightly (44%), where always saying “no selectivity” gets 25. What follows comes from the same states as the rates above. The precursor's uptake is how often an empty site gains it for at least a second. Where the bound molecule stays that long, every collision is assumed to count, less any that a calculated saddle before that state turns back. Otherwise it's the collisions times the chance of its likeliest reaction that leaves its central atom there. It has a range where a product can fall back or carry that atom off, or where the whole molecule, if it ignored its neighbours, would fill most sites but leaves within a second, as the further step that uses that state up takes a second or no time. Where r²SCAN+rVV10 has a by-product leave within that second, its calculated exit is the further step, and gives no range.", "log10_of_the_precursor's_uptake_on_Ru(0001)_over_that_on_TiO₂": {"r²SCAN+rVV10": ["0.0 to 5.2"], "rev-vdW-DF2": [9.5, 9.2, 9.1], "optB88-vdW": ["0.0 to 3.6", 4.5, 5.1]}, "at_250_C": "By r²SCAN+rVV10, on Ru(0001) the precursor binds by 4.9 eV and stays, and is assumed to be taken up at every collision, which is an upper limit, as any barrier on its way in is left out. On Ru(0001) its bound state already has a bond far longer than in the gas, and so is partly reacted. On TiO₂ the precursor is taken up by reacting (O–H* + Ru(acac)₃ → O–Ru(acac)₂* + Hacac), at about 10^-2 s⁻¹. On TiO₂ part of that reaction's way has no calculated top, so the rate may be too high. Its calculated uptake is at least tenfold faster on Ru(0001) by all 3 methods."}}